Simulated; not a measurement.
{"formula": "Sr2B2S5", "space_group": "P1", "property": "infrared spectrum", "method": {"name": "r²SCAN+rVV10, from the harmonic vibrations at Γ and the Born charges, with the response to a field in r²SCAN", "program": "dft", "known_error": "In our tests of r²SCAN on 200 measured infrared and Raman lines of 41 crystals, half of the frequencies were within 1.6% and nine in ten within 7%, soft ones worst, but no intensity was compared with a measurement."}, "notes": ["By symmetry, the optical modes are 24A, seen in both Raman and infrared spectra.", "Only a few kinds of bond are examined in naming a mode's motion, so it may also stretch others.", "The lines are at their harmonic, transverse frequencies. Stability away from Γ wasn't calculated. Intensities are areas, averaged over directions and for a mole of the formula as it's written. A relative one has the largest as 100. Only the main shares of the kinetic energy are given.", "The remaining notes are on the crystal's structure and ground state.", "The gap in r²SCAN+rVV10 is typically 20 to 30% too narrow, by our tests."], "caution": "Some of these results are doubtful; see the notes after them.", "values": {"infrared_active_lines": 24, "strongest_line_cm-1": 763, "its_intensity_km_per_mol": 1392, "total_intensity_km_per_mol": 3738, "highest_polar_longitudinal_frequency_cm-1": 972, "lines": [{"frequency_cm-1": 66, "symmetry": "A", "relative_intensity": 0, "raman_active": true, "kinetic_energy": "Sr 76%, S 23%"}, {"frequency_cm-1": 76, "symmetry": "A", "relative_intensity": 0, "raman_active": true, "kinetic_energy": "Sr 71%, S 27%"}, {"frequency_cm-1": 95, "symmetry": "A", "relative_intensity": 2, "raman_active": true, "kinetic_energy": "S 83%"}, {"frequency_cm-1": 105, "symmetry": "A", "relative_intensity": 5, "raman_active": true, "kinetic_energy": "S 56%, Sr 39%"}, {"frequency_cm-1": 118, "symmetry": "A", "relative_intensity": 1, "raman_active": true, "kinetic_energy": "S 66%, Sr 32%", "motion": "bends B₂S₅ groups"}, {"frequency_cm-1": 124, "symmetry": "A", "relative_intensity": 4, "raman_active": true, "kinetic_energy": "S 56%, Sr 40%"}, {"frequency_cm-1": 134, "symmetry": "A", "relative_intensity": 5, "raman_active": true, "kinetic_energy": "S 54%, Sr 42%"}, {"frequency_cm-1": 139, "symmetry": "A", "relative_intensity": 7, "raman_active": true, "kinetic_energy": "S 65%, Sr 30%"}, {"frequency_cm-1": 151, "symmetry": "A", "relative_intensity": 4, "raman_active": true, "kinetic_energy": "S 78%, Sr 19%"}, {"frequency_cm-1": 168, "symmetry": "A", "relative_intensity": 9, "raman_active": true, "kinetic_energy": "S 65%, Sr 31%"}, {"frequency_cm-1": 177, "symmetry": "A", "relative_intensity": 5, "raman_active": true, "kinetic_energy": "S 63%, Sr 31%"}, {"frequency_cm-1": 189, "symmetry": "A", "relative_intensity": 9, "raman_active": true, "kinetic_energy": "S 78%, Sr 18%"}, {"frequency_cm-1": 212, "symmetry": "A", "relative_intensity": 0, "raman_active": true, "kinetic_energy": "S 93%", "motion": "bends B₂S₅ groups"}, {"frequency_cm-1": 260, "symmetry": "A", "relative_intensity": 2, "raman_active": true, "kinetic_energy": "S 92%", "motion": "bends B₂S₅ groups"}, {"frequency_cm-1": 316, "symmetry": "A", "relative_intensity": 9, "raman_active": true, "kinetic_energy": "S 90%", "motion": "bends B₂S₅ groups"}, {"frequency_cm-1": 330, "symmetry": "A", "relative_intensity": 1, "raman_active": true, "kinetic_energy": "S 88%", "motion": "bends B₂S₅ groups"}, {"frequency_cm-1": 418, "symmetry": "A", "relative_intensity": 0, "raman_active": true, "kinetic_energy": "S 75%, B 25%", "motion": "stretches B–S symmetrically"}, {"frequency_cm-1": 428, "symmetry": "A", "relative_intensity": 0, "raman_active": true, "kinetic_energy": "B 75%, S 25%", "motion": "bends B₂S₅ groups"}, {"frequency_cm-1": 478, "symmetry": "A", "relative_intensity": 0, "raman_active": true, "kinetic_energy": "B 52%, S 48%", "motion": "bends B₂S₅ groups"}, {"frequency_cm-1": 491, "symmetry": "A", "relative_intensity": 0, "raman_active": true, "kinetic_energy": "S 71%, B 29%", "motion": "stretches B–S"}, {"frequency_cm-1": 763, "symmetry": "A", "relative_intensity": 100, "raman_active": true, "kinetic_energy": "B 79%, S 21%", "motion": "stretches B–S"}, {"frequency_cm-1": 811, "symmetry": "A", "relative_intensity": 2, "raman_active": true, "kinetic_energy": "B 84%, S 16%", "motion": "stretches B–S symmetrically"}, {"frequency_cm-1": 902, "symmetry": "A", "relative_intensity": 6, "raman_active": true, "kinetic_energy": "B 84%, S 16%", "motion": "stretches B–S antisymmetrically"}, {"frequency_cm-1": 933, "symmetry": "A", "relative_intensity": 95, "raman_active": true, "kinetic_energy": "B 86%", "motion": "stretches B–S antisymmetrically"}]}, "structure": {"cell": {"a": 5.571, "b": 6.089, "c": 7.949, "alpha": 100.59, "beta": 106.74, "gamma": 113.4}, "sites": [["Sr", "1a", 0, 0, 0], ["Sr", "1a", 0.3558, 0.8007, 0.4307], ["B", "1a", 0.2128, 0.2669, 0.5973], ["B", "1a", 0.2888, 0.6614, 0.9748], ["S", "1a", -0.0006, 0.9701, 0.6177], ["S", "1a", -0.029, 0.4783, 0.0048], ["S", "1a", 0.3414, 0.2895, 0.4144], ["S", "1a", 0.3698, 0.5913, 0.7661], ["S", "1a", 0.5559, 0.971, 0.1396]], "relaxed_in": "r²SCAN+rVV10", "starting_structure": "a calculated one from the Alexandria database"}, "ground_state": {"method": "r²SCAN+rVV10", "program": "dft", "energy_above_hull_meV_per_atom": 80, "magnetic_order": "none"}, "notes_on_the_results": {"notes": ["The second strongest line, at 933 cm⁻¹, is 95% as strong as the strongest, so a small error could make them change places.", "The Born charges, as means over directions and each element's atoms, are 2.40 for Sr, 1.51 for B and −1.56 for S. A line's dipole needn't follow from the mean Born charges, since their principal values run from −0.27 to 2.53 for B and from −2.66 to −0.42 for S."]}, "run_times": {"this_property": ["r²SCAN+rVV10 finite-difference Γ-point phonons with their ground state (9 atoms, 75 k-points): 74 s on 16 vCPUs (AMD EPYC).", "r²SCAN DFPT permittivity and Born charges with their ground state (9 atoms, 75 k-points, further k-points of its own for the field's response): 9 s on 16 vCPUs (AMD EPYC).", "Together these used 22 vCPU-minutes."]}}